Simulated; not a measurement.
{"formula": "Hf2Pd2InBi", "space_group": "I-42d", "property": "surface energy and band edges", "of": {"face": "(0 0 1)", "termination": "half a plane of Pd, with Hf2InBi at 1.60 Å beneath it as cut"}, "method": {"name": "r²SCAN on a slab, with HSE06 for the band edges that are marked so", "program": "dft", "known_error": "In our tests on ten faces, ionisation energies were on average 0.4 eV off in HSE06 and 0.8 in r²SCAN, and up to 1.1 and 1.7 too low (MgO), and seven faces' affinities 0.3 and 0.4 eV off on average, and up to 0.9 and 1.2; the surface energy is untested."}, "notes": ["The band edges given are the crystal's own.", "The surface stress is rough: in our test on one face of a metal, it went from 0.8 to 1.9 N/m with the mesh and the thickness.", "The cut leaves half of one plane on each side, and a face that ends in a whole plane can have very different values.", "The slab is bare and stoichiometric. A learned potential (PET-OMat) chose its cut and starting positions, from which r²SCAN relaxed it, with its middle held. A reconstruction may have been missed.", "The remaining notes are on the crystal's structure and ground state.", "Without spin–orbit coupling, the gap in r²SCAN of a compound of Pb, Bi or Po can be far wider than the real one, as it is in PbTe and Bi₂Te₃."], "caution": "Some of these results are doubtful; see the notes after them.", "structure": {"cell": {"a": 6.383, "c": 12.807}, "sites": [["Hf", "8c", 0, 0, 0.2441], ["Pd", "8d", 0.2478, 0.25, 0.125], ["In", "4a", 0, 0, 0], ["Bi", "4b", 0, 0, 0.5]], "relaxed_in": "r²SCAN", "starting_structure": "a calculated one from the Open Quantum Materials Database", "slab": {"atoms": 36, "thickness_A": 19.2, "surface_cell": {"a": 6.38, "b": 6.38, "gamma": 90.0}}}, "values": {"surface_energy_J_per_m2": 1.61, "ionisation_energy_eV": 4.15, "electron_affinity_eV": 3.77, "ionisation_energy_hse06_eV": 4.19, "electron_affinity_hse06_eV": 3.73, "work_function_eV": 3.78, "gap_at_face_eV": 0.0, "tensile_surface_stress_averaged_over_directions_N_per_m": 1.7, "outer_atoms_move_out_from_slab_middle_A": {"Pd": -0.25}}, "ground_state": {"method": "r²SCAN", "program": "dft", "energy_above_hull_meV_per_atom": 0, "magnetic_order": "none"}, "notes_on_the_results": {"notes": ["The face has states of its own at the Fermi level. Moments or a larger reconstruction could open a gap and lower the energy.", "HSE06 was run on a mesh that is coarse for a slab with no gap, so its band edges are less sure.", "The cut breaks 9.8 Hf–Pd (2.72 to 2.82 Å), 4.9 Hf–Bi (3.28 Å), 4.9 Hf–In (3.13 Å), 4.9 Pd–Bi (2.78 Å) and 4.9 Pd–In (2.76 Å) bonds per nm², for the two new faces together.", "The values leave out spin–orbit coupling, which takes the crystal's gap from 0.38 to 0.38 eV, and can move both band edges.", "Another cut of this face gives 1.7 J/m², as the mean of its two sides."]}, "run_times": {"this_property": ["The learned potential PET-OMat, first guess at the structure, which DFT may not use (12 atoms): 12 s on 4 vCPUs (AMD EPYC).", "The learned potential PET-OMat, screening and relaxations of candidate slabs, 4 runs (at most 128 atoms): from 20 s (1 face) to 5.8 min (13 faces) on 16 vCPUs, summing to 7.4 min.", "r²SCAN single point, 19 runs: from 30 s (24 atoms, 20 k-points, cell with vacuum) to 6.3 min (60 atoms, 49 k-points, cell with vacuum) on 16 vCPUs (Intel Xeon), summing to 40 min.", "r²SCAN single point, 6 runs: from 79 s (12 atoms, 150 k-points) to 2.3 min (24 atoms, 60 k-points) on 4 vCPUs (Intel Xeon), summing to 10 min.", "r²SCAN relaxation in a fixed cell, 13 runs (cell with vacuum): from 37 s (36 atoms, 9 k-points, 4 steps) to 4.5 min (60 atoms, 25 k-points, 4 steps) on 16 vCPUs (Intel Xeon), summing to 25 min.", "r²SCAN single point with band energies, 2 runs (cell with vacuum): 97 s (36 atoms, 20 k-points, bands at 20 k-points) and 6.7 min (72 atoms, 10 k-points, bands at 14 k-points) on 16 vCPUs (Intel Xeon).", "r²SCAN single point with band energies (12 atoms, 75 k-points, bands at 1 k-point): 24 s on 4 vCPUs (Intel Xeon).", "HSE06 single point with band energies (12 atoms, 75 k-points, bands at 1 k-point): 41 s on 16 vCPUs (Intel Xeon).", "HSE06 single point, 5 runs (cell with vacuum): from 2.7 min (24 atoms, 9 k-points) to 13 min (48 atoms, 6 k-points) on 16 vCPUs (Intel Xeon), summing to 29 min.", "Together these used 30 vCPU-hours.", "These runs were for 5 cuts of its faces together."]}}